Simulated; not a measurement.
{"formula": "ZnS", "space_group": "P6_3mc", "property": "shifts of the vibrations at Γ with pressure", "method": {"name": "harmonic modes at Γ, from force constants by perturbation theory in r²SCAN, in cells with 2% less and more volume, with the shape and atoms relaxed", "program": "The DFT code, with our own scripts for the modes and their slopes", "known_error": "In our tests on 14 insulators without moments, half of 62 measured slopes, all under 10 cm⁻¹ per GPa, were met within 0.4, and nine in ten within 1.1."}, "notes": ["A Grüneisen parameter is −d ln ν/d ln V, and a slope is that times the frequency over the bulk modulus, both at zero pressure and 0 K.", "Under 50 cm⁻¹ neither a Grüneisen parameter nor a slope counts as a value, since a small error in the forces can change them much.", "In our tests, two codes' Grüneisen parameters differed by up to 0.15 for lines above 170 cm⁻¹, and mostly by up to 0.4 for those from 90 to 150, and none under 90 was compared. For a line near 90 cm⁻¹ that pressure softens fast, they were −5.9 and −4.4.", "Polar modes are taken at their transverse frequencies.", "The remaining notes are on the crystal's structure and ground state.", "The gap in r²SCAN is typically 20 to 30% too narrow, by our tests."], "caution": "Some of these results are doubtful; see the notes after them.", "structure": {"cell": {"a": 3.811, "c": 62.244}, "sites": [["Zn", "2a", 0, 0, 0], ["Zn", "2a", 0, 0, 0.15], ["Zn", "2a", 0, 0, 0.2999], ["Zn", "2b", "1/3", "2/3", 0.05], ["Zn", "2b", "1/3", "2/3", 0.1999], ["Zn", "2b", "1/3", "2/3", 0.3499], ["Zn", "2b", "1/3", "2/3", 0.45], ["Zn", "2b", "1/3", "2/3", 0.6], ["Zn", "2b", "1/3", "2/3", 0.7499], ["Zn", "2b", "1/3", "2/3", 0.9], ["S", "2a", 0, 0, 0.0375], ["S", "2a", 0, 0, 0.1874], ["S", "2a", 0, 0, 0.3374], ["S", "2b", "1/3", "2/3", 0.0875], ["S", "2b", "1/3", "2/3", 0.2374], ["S", "2b", "1/3", "2/3", 0.3874], ["S", "2b", "1/3", "2/3", 0.4875], ["S", "2b", "1/3", "2/3", 0.6375], ["S", "2b", "1/3", "2/3", 0.7874], ["S", "2b", "1/3", "2/3", 0.9375]], "relaxed_in": "r²SCAN", "starting_structure": "a calculated one from the Materials Project"}, "values": {"highest_mode_slope_cm-1_per_GPa": 4.8, "highest_mode_gruneisen_parameter": 1.1, "least_gruneisen_parameter_of_modes_from_50_cm-1": -1.1, "modes": [{"frequency_cm-1": 14, "symmetry": "E2", "allowed_in": "Raman", "gruneisen_parameter": null, "slope_cm-1_per_GPa": null, "kinetic_energy_and_motion": "Zn 67%, S 33%"}, {"frequency_cm-1": 15, "symmetry": "E2", "allowed_in": "Raman", "gruneisen_parameter": null, "slope_cm-1_per_GPa": null, "kinetic_energy_and_motion": "Zn 67%, S 33%"}, {"frequency_cm-1": 28, "symmetry": "E1", "allowed_in": "Raman and infrared", "gruneisen_parameter": null, "slope_cm-1_per_GPa": null, "kinetic_energy_and_motion": "Zn 68%, S 32%"}, {"frequency_cm-1": 28, "symmetry": "E1", "allowed_in": "Raman and infrared", "gruneisen_parameter": null, "slope_cm-1_per_GPa": null, "kinetic_energy_and_motion": "Zn 68%, S 32%"}, {"frequency_cm-1": 32, "symmetry": "B1", "allowed_in": "neither Raman nor infrared", "gruneisen_parameter": null, "slope_cm-1_per_GPa": null, "kinetic_energy_and_motion": "Zn 68%, S 32%"}, {"frequency_cm-1": 32, "symmetry": "B1", "allowed_in": "neither Raman nor infrared", "gruneisen_parameter": null, "slope_cm-1_per_GPa": null, "kinetic_energy_and_motion": "Zn 68%, S 32%"}, {"frequency_cm-1": 40, "symmetry": "E2", "allowed_in": "Raman", "gruneisen_parameter": null, "slope_cm-1_per_GPa": null, "kinetic_energy_and_motion": "Zn 70%, S 30%"}, {"frequency_cm-1": 40, "symmetry": "E2", "allowed_in": "Raman", "gruneisen_parameter": null, "slope_cm-1_per_GPa": null, "kinetic_energy_and_motion": "Zn 70%, S 30%"}, {"frequency_cm-1": 50, "symmetry": "E1", "allowed_in": "Raman and infrared", "gruneisen_parameter": null, "slope_cm-1_per_GPa": null, "kinetic_energy_and_motion": "Zn 71%, S 29%"}, {"frequency_cm-1": 50, "symmetry": "E1", "allowed_in": "Raman and infrared", "gruneisen_parameter": null, "slope_cm-1_per_GPa": null, "kinetic_energy_and_motion": "Zn 71%, S 29%"}, {"frequency_cm-1": 57, "symmetry": "E2", "allowed_in": "Raman", "gruneisen_parameter": -0.6, "slope_cm-1_per_GPa": -0.5, "kinetic_energy_and_motion": "Zn 72%, S 28%"}, {"frequency_cm-1": 58, "symmetry": "E2", "allowed_in": "Raman", "gruneisen_parameter": -0.6, "slope_cm-1_per_GPa": -0.5, "kinetic_energy_and_motion": "Zn 72%, S 28%"}, {"frequency_cm-1": 62, "symmetry": "A1", "allowed_in": "Raman and infrared", "gruneisen_parameter": 1.2, "slope_cm-1_per_GPa": 0.9, "kinetic_energy_and_motion": "Zn 69%, S 31%"}, {"frequency_cm-1": 63, "symmetry": "A1", "allowed_in": "Raman and infrared", "gruneisen_parameter": 1.2, "slope_cm-1_per_GPa": 0.9, "kinetic_energy_and_motion": "Zn 69%, S 31%"}, {"frequency_cm-1": 63, "symmetry": "E1", "allowed_in": "Raman and infrared", "gruneisen_parameter": -0.8, "slope_cm-1_per_GPa": -0.6, "kinetic_energy_and_motion": "Zn 74%, S 26%"}, {"frequency_cm-1": 63, "symmetry": "E1", "allowed_in": "Raman and infrared", "gruneisen_parameter": -0.8, "slope_cm-1_per_GPa": -0.6, "kinetic_energy_and_motion": "Zn 74%, S 26%"}, {"frequency_cm-1": 67, "symmetry": "E2", "allowed_in": "Raman", "gruneisen_parameter": -0.9, "slope_cm-1_per_GPa": -0.8, "kinetic_energy_and_motion": "Zn 74%, S 26%"}, {"frequency_cm-1": 68, "symmetry": "E2", "allowed_in": "Raman", "gruneisen_parameter": -0.9, "slope_cm-1_per_GPa": -0.8, "kinetic_energy_and_motion": "Zn 74%, S 26%"}, {"frequency_cm-1": 70, "symmetry": "E1", "allowed_in": "Raman and infrared", "gruneisen_parameter": -1.0, "slope_cm-1_per_GPa": -0.9, "kinetic_energy_and_motion": "Zn 75%, S 25%"}, {"frequency_cm-1": 70, "symmetry": "E1", "allowed_in": "Raman and infrared", "gruneisen_parameter": -1.0, "slope_cm-1_per_GPa": -0.9, "kinetic_energy_and_motion": "Zn 75%, S 25%"}, {"frequency_cm-1": 72, "symmetry": "E2", "allowed_in": "Raman", "gruneisen_parameter": -1.0, "slope_cm-1_per_GPa": -0.9, "kinetic_energy_and_motion": "Zn 76%, S 24%"}, {"frequency_cm-1": 72, "symmetry": "E2", "allowed_in": "Raman", "gruneisen_parameter": -1.0, "slope_cm-1_per_GPa": -0.9, "kinetic_energy_and_motion": "Zn 76%, S 24%"}, {"frequency_cm-1": 72, "symmetry": "E1", "allowed_in": "Raman and infrared", "gruneisen_parameter": -1.1, "slope_cm-1_per_GPa": -1.0, "kinetic_energy_and_motion": "Zn 76%, S 24%"}, {"frequency_cm-1": 92, "symmetry": "B1", "allowed_in": "neither Raman nor infrared", "gruneisen_parameter": 1.1, "slope_cm-1_per_GPa": 1.3, "kinetic_energy_and_motion": "Zn 72%, S 28%"}, {"frequency_cm-1": 92, "symmetry": "B1", "allowed_in": "neither Raman nor infrared", "gruneisen_parameter": 1.2, "slope_cm-1_per_GPa": 1.4, "kinetic_energy_and_motion": "Zn 72%, S 28%"}, {"frequency_cm-1": 118, "symmetry": "A1", "allowed_in": "Raman and infrared", "gruneisen_parameter": 1.1, "slope_cm-1_per_GPa": 1.7, "kinetic_energy_and_motion": "Zn 75%, S 25%"}, {"frequency_cm-1": 119, "symmetry": "A1", "allowed_in": "Raman and infrared", "gruneisen_parameter": 1.1, "slope_cm-1_per_GPa": 1.7, "kinetic_energy_and_motion": "Zn 75%, S 25%"}, {"frequency_cm-1": 142, "symmetry": "B1", "allowed_in": "neither Raman nor infrared", "gruneisen_parameter": 1.1, "slope_cm-1_per_GPa": 1.9, "kinetic_energy_and_motion": "Zn 79%, S 21%"}, {"frequency_cm-1": 142, "symmetry": "B1", "allowed_in": "neither Raman nor infrared", "gruneisen_parameter": 1.1, "slope_cm-1_per_GPa": 1.9, "kinetic_energy_and_motion": "Zn 79%, S 21%"}, {"frequency_cm-1": 161, "symmetry": "A1", "allowed_in": "Raman and infrared", "gruneisen_parameter": 1.0, "slope_cm-1_per_GPa": 2.1, "kinetic_energy_and_motion": "Zn 84%, S 16%"}, {"frequency_cm-1": 162, "symmetry": "A1", "allowed_in": "Raman and infrared", "gruneisen_parameter": 1.0, "slope_cm-1_per_GPa": 2.1, "kinetic_energy_and_motion": "Zn 84%, S 16%"}, {"frequency_cm-1": 177, "symmetry": "B1", "allowed_in": "neither Raman nor infrared", "gruneisen_parameter": 0.97, "slope_cm-1_per_GPa": 2.2, "kinetic_energy_and_motion": "Zn 89%"}, {"frequency_cm-1": 177, "symmetry": "B1", "allowed_in": "neither Raman nor infrared", "gruneisen_parameter": 0.96, "slope_cm-1_per_GPa": 2.2, "kinetic_energy_and_motion": "Zn 89%"}, {"frequency_cm-1": 188, "symmetry": "A1", "allowed_in": "Raman and infrared", "gruneisen_parameter": 0.92, "slope_cm-1_per_GPa": 2.2, "kinetic_energy_and_motion": "Zn 93%"}, {"frequency_cm-1": 188, "symmetry": "A1", "allowed_in": "Raman and infrared", "gruneisen_parameter": 0.92, "slope_cm-1_per_GPa": 2.2, "kinetic_energy_and_motion": "Zn 93%"}, {"frequency_cm-1": 194, "symmetry": "B1", "allowed_in": "neither Raman nor infrared", "gruneisen_parameter": 0.89, "slope_cm-1_per_GPa": 2.2, "kinetic_energy_and_motion": "Zn 96%"}, {"frequency_cm-1": 194, "symmetry": "B1", "allowed_in": "neither Raman nor infrared", "gruneisen_parameter": 0.89, "slope_cm-1_per_GPa": 2.2, "kinetic_energy_and_motion": "Zn 96%"}, {"frequency_cm-1": 196, "symmetry": "A1", "allowed_in": "Raman and infrared", "gruneisen_parameter": 0.88, "slope_cm-1_per_GPa": 2.2, "kinetic_energy_and_motion": "Zn 97%"}, {"frequency_cm-1": 273, "symmetry": "A1", "allowed_in": "Raman and infrared", "gruneisen_parameter": 1.8, "slope_cm-1_per_GPa": 6.3, "kinetic_energy_and_motion": "S 67%, Zn 33%; stretches Zn–S"}, {"frequency_cm-1": 273, "symmetry": "E1", "allowed_in": "Raman and infrared", "gruneisen_parameter": 1.77, "slope_cm-1_per_GPa": 6.2, "kinetic_energy_and_motion": "S 67%, Zn 33%; stretches Zn–S"}, {"frequency_cm-1": 273, "symmetry": "E2", "allowed_in": "Raman", "gruneisen_parameter": 1.78, "slope_cm-1_per_GPa": 6.2, "kinetic_energy_and_motion": "S 67%, Zn 33%; stretches Zn–S"}, {"frequency_cm-1": 274, "symmetry": "E2", "allowed_in": "Raman", "gruneisen_parameter": 1.77, "slope_cm-1_per_GPa": 6.2, "kinetic_energy_and_motion": "S 67%, Zn 33%; stretches Zn–S"}, {"frequency_cm-1": 274, "symmetry": "E1", "allowed_in": "Raman and infrared", "gruneisen_parameter": 1.78, "slope_cm-1_per_GPa": 6.2, "kinetic_energy_and_motion": "S 68%, Zn 32%; stretches Zn–S"}, {"frequency_cm-1": 275, "symmetry": "E1", "allowed_in": "Raman and infrared", "gruneisen_parameter": 1.77, "slope_cm-1_per_GPa": 6.2, "kinetic_energy_and_motion": "S 68%, Zn 32%; stretches Zn–S"}, {"frequency_cm-1": 276, "symmetry": "E2", "allowed_in": "Raman", "gruneisen_parameter": 1.79, "slope_cm-1_per_GPa": 6.3, "kinetic_energy_and_motion": "S 70%, Zn 30%; stretches Zn–S"}, {"frequency_cm-1": 277, "symmetry": "E2", "allowed_in": "Raman", "gruneisen_parameter": 1.78, "slope_cm-1_per_GPa": 6.3, "kinetic_energy_and_motion": "S 70%, Zn 30%; stretches Zn–S"}, {"frequency_cm-1": 278, "symmetry": "E1", "allowed_in": "Raman and infrared", "gruneisen_parameter": 1.8, "slope_cm-1_per_GPa": 6.3, "kinetic_energy_and_motion": "S 71%, Zn 29%; stretches Zn–S"}, {"frequency_cm-1": 279, "symmetry": "E1", "allowed_in": "Raman and infrared", "gruneisen_parameter": 1.79, "slope_cm-1_per_GPa": 6.3, "kinetic_energy_and_motion": "S 71%, Zn 29%; stretches Zn–S"}, {"frequency_cm-1": 280, "symmetry": "E2", "allowed_in": "Raman", "gruneisen_parameter": 1.81, "slope_cm-1_per_GPa": 6.4, "kinetic_energy_and_motion": "S 72%, Zn 28%; stretches Zn–S"}, {"frequency_cm-1": 281, "symmetry": "E2", "allowed_in": "Raman", "gruneisen_parameter": 1.8, "slope_cm-1_per_GPa": 6.4, "kinetic_energy_and_motion": "S 72%, Zn 28%; stretches Zn–S"}, {"frequency_cm-1": 282, "symmetry": "E1", "allowed_in": "Raman and infrared", "gruneisen_parameter": 1.81, "slope_cm-1_per_GPa": 6.5, "kinetic_energy_and_motion": "S 73%, Zn 27%; stretches Zn–S"}, {"frequency_cm-1": 284, "symmetry": "E1", "allowed_in": "Raman and infrared", "gruneisen_parameter": 1.81, "slope_cm-1_per_GPa": 6.5, "kinetic_energy_and_motion": "S 74%, Zn 26%; stretches Zn–S"}, {"frequency_cm-1": 284, "symmetry": "E2", "allowed_in": "Raman", "gruneisen_parameter": 1.81, "slope_cm-1_per_GPa": 6.6, "kinetic_energy_and_motion": "S 74%, Zn 26%; stretches Zn–S"}, {"frequency_cm-1": 286, "symmetry": "E2", "allowed_in": "Raman", "gruneisen_parameter": 1.81, "slope_cm-1_per_GPa": 6.6, "kinetic_energy_and_motion": "S 75%, Zn 25%; stretches Zn–S"}, {"frequency_cm-1": 286, "symmetry": "E1", "allowed_in": "Raman and infrared", "gruneisen_parameter": 1.82, "slope_cm-1_per_GPa": 6.6, "kinetic_energy_and_motion": "S 75%, Zn 25%; stretches Zn–S"}, {"frequency_cm-1": 287, "symmetry": "E1", "allowed_in": "Raman and infrared", "gruneisen_parameter": 1.82, "slope_cm-1_per_GPa": 6.6, "kinetic_energy_and_motion": "S 75%, Zn 25%; stretches Zn–S"}, {"frequency_cm-1": 287, "symmetry": "E2", "allowed_in": "Raman", "gruneisen_parameter": 1.82, "slope_cm-1_per_GPa": 6.7, "kinetic_energy_and_motion": "S 75%, Zn 25%; stretches Zn–S"}, {"frequency_cm-1": 288, "symmetry": "E2", "allowed_in": "Raman", "gruneisen_parameter": 1.82, "slope_cm-1_per_GPa": 6.7, "kinetic_energy_and_motion": "S 76%, Zn 24%; stretches Zn–S"}, {"frequency_cm-1": 288, "symmetry": "E1", "allowed_in": "Raman and infrared", "gruneisen_parameter": 1.82, "slope_cm-1_per_GPa": 6.7, "kinetic_energy_and_motion": "S 76%, Zn 24%; stretches Zn–S"}, {"frequency_cm-1": 338, "symmetry": "B1", "allowed_in": "neither Raman nor infrared", "gruneisen_parameter": 1.36, "slope_cm-1_per_GPa": 5.8, "kinetic_energy_and_motion": "S 96%; stretches Zn–S"}, {"frequency_cm-1": 338, "symmetry": "A1", "allowed_in": "Raman and infrared", "gruneisen_parameter": 1.36, "slope_cm-1_per_GPa": 5.8, "kinetic_energy_and_motion": "S 96%; stretches Zn–S"}, {"frequency_cm-1": 338, "symmetry": "A1", "allowed_in": "Raman and infrared", "gruneisen_parameter": 1.33, "slope_cm-1_per_GPa": 5.7, "kinetic_energy_and_motion": "S 93%; stretches Zn–S"}, {"frequency_cm-1": 338, "symmetry": "B1", "allowed_in": "neither Raman nor infrared", "gruneisen_parameter": 1.34, "slope_cm-1_per_GPa": 5.8, "kinetic_energy_and_motion": "S 95%; stretches Zn–S"}, {"frequency_cm-1": 338, "symmetry": "B1", "allowed_in": "neither Raman nor infrared", "gruneisen_parameter": 1.29, "slope_cm-1_per_GPa": 5.5, "kinetic_energy_and_motion": "S 89%; stretches Zn–S"}, {"frequency_cm-1": 338, "symmetry": "A1", "allowed_in": "Raman and infrared", "gruneisen_parameter": 1.32, "slope_cm-1_per_GPa": 5.7, "kinetic_energy_and_motion": "S 93%; stretches Zn–S"}, {"frequency_cm-1": 338, "symmetry": "B1", "allowed_in": "neither Raman nor infrared", "gruneisen_parameter": 1.29, "slope_cm-1_per_GPa": 5.6, "kinetic_energy_and_motion": "S 89%; stretches Zn–S"}, {"frequency_cm-1": 339, "symmetry": "A1", "allowed_in": "Raman and infrared", "gruneisen_parameter": 1.24, "slope_cm-1_per_GPa": 5.4, "kinetic_energy_and_motion": "S 84%, Zn 16%; stretches Zn–S"}, {"frequency_cm-1": 339, "symmetry": "A1", "allowed_in": "Raman and infrared", "gruneisen_parameter": 1.25, "slope_cm-1_per_GPa": 5.4, "kinetic_energy_and_motion": "S 85%, Zn 15%; stretches Zn–S"}, {"frequency_cm-1": 339, "symmetry": "B1", "allowed_in": "neither Raman nor infrared", "gruneisen_parameter": 1.2, "slope_cm-1_per_GPa": 5.2, "kinetic_energy_and_motion": "S 79%, Zn 21%; stretches Zn–S"}, {"frequency_cm-1": 340, "symmetry": "B1", "allowed_in": "neither Raman nor infrared", "gruneisen_parameter": 1.21, "slope_cm-1_per_GPa": 5.2, "kinetic_energy_and_motion": "S 80%, Zn 20%; stretches Zn–S"}, {"frequency_cm-1": 340, "symmetry": "A1", "allowed_in": "Raman and infrared", "gruneisen_parameter": 1.16, "slope_cm-1_per_GPa": 5.0, "kinetic_energy_and_motion": "S 75%, Zn 25%; stretches Zn–S"}, {"frequency_cm-1": 340, "symmetry": "A1", "allowed_in": "Raman and infrared", "gruneisen_parameter": 1.17, "slope_cm-1_per_GPa": 5.0, "kinetic_energy_and_motion": "S 75%, Zn 25%; stretches Zn–S"}, {"frequency_cm-1": 341, "symmetry": "B1", "allowed_in": "neither Raman nor infrared", "gruneisen_parameter": 1.13, "slope_cm-1_per_GPa": 4.9, "kinetic_energy_and_motion": "S 72%, Zn 28%; stretches Zn–S"}, {"frequency_cm-1": 341, "symmetry": "B1", "allowed_in": "neither Raman nor infrared", "gruneisen_parameter": 1.13, "slope_cm-1_per_GPa": 4.9, "kinetic_energy_and_motion": "S 72%, Zn 28%; stretches Zn–S"}, {"frequency_cm-1": 342, "symmetry": "A1", "allowed_in": "Raman and infrared", "gruneisen_parameter": 1.11, "slope_cm-1_per_GPa": 4.8, "kinetic_energy_and_motion": "S 69%, Zn 31%; stretches Zn–S"}, {"frequency_cm-1": 342, "symmetry": "A1", "allowed_in": "Raman and infrared", "gruneisen_parameter": 1.11, "slope_cm-1_per_GPa": 4.8, "kinetic_energy_and_motion": "S 70%, Zn 30%; stretches Zn–S"}, {"frequency_cm-1": 342, "symmetry": "B1", "allowed_in": "neither Raman nor infrared", "gruneisen_parameter": 1.09, "slope_cm-1_per_GPa": 4.8, "kinetic_energy_and_motion": "S 68%, Zn 32%; stretches Zn–S"}, {"frequency_cm-1": 342, "symmetry": "B1", "allowed_in": "neither Raman nor infrared", "gruneisen_parameter": 1.1, "slope_cm-1_per_GPa": 4.8, "kinetic_energy_and_motion": "S 68%, Zn 32%; stretches Zn–S"}], "bulk_modulus_GPa": 79, "percent_change_of_axes_for_1_percent_of_volume": {"a": 0.34, "c": 0.32}}, "measured": ["Measured on ZnS (F-43m): bulk modulus 77.1 GPa.", "Measured on ZnS (sphalerite, F-43m): bulk modulus 75.2 GPa (isotropic polycrystal average)."], "ground_state": {"method": "r²SCAN", "program": "dft", "energy_above_hull_meV_per_atom": 0, "magnetic_order": "none"}, "notes_on_the_results": {"notes": ["The lowest frequency is too near zero to tell whether the crystal would distort, since for such a vibration a real one under 20 cm⁻¹ can't be told from an imaginary one.", "In its harmonic spectrum, by frozen waves, a mode at Γ or on the zone's boundary is too soft, beside the calculation's noise, to be sure of its frequency or that it's real."]}, "run_times": {"this_property": ["r²SCAN relaxation in a fixed cell, 5 runs (40 atoms, 100 k-points): from 23 s (1 step) to 68 s (4 steps) on 16 vCPUs, summing to 3.8 min.", "r²SCAN DFPT Γ-point phonons with their ground state, 3 runs (40 atoms, 49 k-points): 4.6 to 4.8 min each on 16 vCPUs (AMD EPYC), summing to 14 min.", "Together these used 4.8 vCPU-hours."]}}